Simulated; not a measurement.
{"formula": "Rb2YbMgAs2", "space_group": "P-4m2", "property": "band gap", "method": {"name": "HSE06, without phonons or spin–orbit coupling, but for the values that name the coupling", "program": "dft", "known_error": "In our tests on two compounds of divalent ytterbium, HSE06's gap without spin–orbit coupling was 0.3 and 0.85 eV narrower than the measured one."}, "notes": ["HSE06's band edges were sought on its k-mesh, at points where the ground state's bands lie at or near their edges, and where its own levels pointed to a narrower gap. So a place that symmetry doesn't fix is usually taken from those bands, and is only rough.", "The change that spin–orbit coupling makes to the gap is from HSE06 made self-consistent with it.", "HSE06 puts ytterbium's filled 4f levels too high, so a gap that starts from them is too narrow, and far too narrow with the coupling.", "Coordinates of k are in the reciprocal axes of the conventional cell.", "The remaining notes are on the crystal's structure and ground state.", "r²SCAN binds trivalent Yb too weakly, by about 0.6 eV for each Yb atom beyond its usual error, and divalent YbCl₂ by 0.4, in our tests against measurement.", "r²SCAN puts ytterbium's filled 4f states too high, so the real gap may be much wider than r²SCAN's.", "The ground state's two gaps alone don't show whether spin–orbit coupling has inverted the bands."], "structure": {"cell": {"a": 4.793, "c": 8.044}, "sites": [["Rb", "2g", 0, 0.5, 0.3657], ["Yb", "1a", 0, 0, 0], ["Mg", "1b", 0.5, 0.5, 0], ["As", "2g", 0, 0.5, 0.814]], "relaxed_in": "r²SCAN+rVV10", "starting_structure": "a calculated one from the Open Quantum Materials Database"}, "values": {"band_gap_eV": 1.22, "gap_type": "indirect", "valence_top_at": "near k = (0.21, 0.21, 0)", "conduction_bottom_at": "Γ", "least_direct_gap_eV": 1.26, "least_direct_gap_at": "Γ", "band_gap_with_spin_orbit_eV": 0.72, "least_direct_gap_with_spin_orbit_eV": 0.77}, "ground_state": {"method": "r²SCAN+rVV10", "program": "dft", "energy_above_hull_meV_per_atom": 5, "band_gap_eV": 0.2, "band_gap_with_spin_orbit_eV": 0.07, "magnetic_order": "none"}, "run_times": {"this_property": ["HSE06 single point with band energies (6 atoms, 108 k-points, bands at 5 k-points): 54 s on 16 vCPUs (AMD EPYC).", "HSE06+SOC single point with band energies, 2 runs (6 atoms, 108 k-points): 8.5 min (bands at 2 k-points) and 12 min (bands at 3 k-points) on 16 vCPUs (Intel Xeon).", "Together these used 5.8 vCPU-hours."]}}